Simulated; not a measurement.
{"formula": "HfTiFe2Rh2Al2", "space_group": "P-4m2", "property": "orbital make-up of the electronic states", "method": {"name": "r²SCAN, with Löwdin's projections of the states", "program": "our DFT code", "known_error": "In our tests on 61 crystals, our DFT code and VASP agreed within 0.05 eV on a centre and 1 point on a share nine times in ten, but another choice of orbitals often changes a share by 10 to 60% of itself, and typically moves a centre by 0.1 eV, or by 0.3 for an early metal's d and 0.7 for a metal's p."}, "notes": ["Our DFT code projects the states on free atoms' orbitals, made orthogonal by Löwdin's method, and our own script averages over energy, so counts and shares are approximate.", "A shell's centre is the mean energy of the middle 80% of its filled states, over all its element's atoms, and its marks are the means around their 10% and 90% points. Its count includes its share of the bonds, so a formally empty shell has one too.", "The shares of the highest filled and the lowest empty state are means over any states that are degenerate with them. Those within 0.3 eV can differ, since a flatter band nearby can outweigh that state.", "The rest of the states lies in shells that aren't named, such as most elements' outer s, or in no orbital, as between the atoms. Most metals' empty p shells aren't projected on, so their neighbours' counts and shares take in part of that weight.", "These states are calculated without spin–orbit coupling, which would split Hf 5d.", "The remaining notes are on the crystal's structure and ground state.", "r²SCAN puts the magnetic metals Cr, Fe and Co too low in energy beside many of their compounds, so one that has been made can seem unstable, most of all where that element is among its competing phases.", "In an intermetallic compound, boride, carbide or silicide of a transition metal, the gap in r²SCAN can be too wide as well as too narrow."], "values": {"filled_shells": {"Hf 5d": {"electrons_per_atom": 3.1, "centre_eV": -3.1, "lower_mark_eV": -6.0, "upper_mark_eV": -1.0}, "Ti 3d": {"electrons_per_atom": 2.8, "centre_eV": -2.44, "lower_mark_eV": -5.0, "upper_mark_eV": -0.9}, "Fe 3d": {"electrons_per_atom": 7.0, "centre_eV": -1.43, "lower_mark_eV": -3.3, "upper_mark_eV": -0.8}, "Rh 4d": {"electrons_per_atom": 8.3, "centre_eV": -3.55, "lower_mark_eV": -5.0, "upper_mark_eV": -1.7}, "Al 3p": {"electrons_per_atom": 2.4, "centre_eV": -3.45, "lower_mark_eV": -5.8, "upper_mark_eV": -1.1}}, "shares_within_0.3_eV_of_the_valence_band_top_percent": {"Fe 3d": 36, "Ti 3d": 22, "Hf 5d": 16, "Rh 4d": 13, "Al 3p": 3, "the rest": 9}, "shares_within_0.3_eV_of_the_conduction_band_bottom_percent": {"Fe 3d": 60, "Rh 4d": 22, "Ti 3d": 7, "Al 3p": 5, "Hf 5d": 3, "the rest": 2}, "shares_of_the_highest_filled_state_percent": {"Ti 3d": 29, "Fe 3d": 28, "Hf 5d": 19, "Rh 4d": 12, "Al 3p": 1, "the rest": 11}, "shares_of_the_lowest_empty_state_percent": {"Fe 3d": 73, "Rh 4d": 24, "Ti 3d": 2, "Hf 5d": 1}}, "structure": {"cell": {"a": 4.258, "c": 6.036}, "sites": [["Hf", "1a", 0, 0, 0], ["Ti", "1c", 0.5, 0.5, 0.5], ["Fe", "2g", 0, 0.5, 0.2594], ["Rh", "2g", 0, 0.5, 0.7417], ["Al", "1b", 0.5, 0.5, 0], ["Al", "1d", 0, 0, 0.5]], "relaxed_in": "r²SCAN", "starting_structure": "a calculated one from the Open Quantum Materials Database"}, "ground_state": {"method": "r²SCAN", "program": "our DFT code", "energy_above_hull_meV_per_atom": 38, "magnetic_order": "none"}, "notes_on_the_results": {"notes": ["Energies are from the valence-band top, and states are counted down to −12 eV, or −17 for Hf 5d, Ti 3d and Al 3p. A shell may have gaps between its marks, so its centre is a mean and needn't be a level. Weight in a distant band can pull a mark far out, and the centre too."]}, "run_times": {"this_property": ["Our DFT code, r²SCAN single point with density of states (8 atoms, 245 k-points, 1,521-point k-mesh for the density of states): 46 s on 4 vCPUs (AMD EPYC)."]}}